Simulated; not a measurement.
{"formula": "TaS5", "space_group": "P2_1/m", "property": "surface energy and work function", "of": {"face": "(0 0 1)", "termination": "2 S, with S at 0.89 Å beneath it as cut"}, "method": {"name": "r²SCAN+rVV10 on a slab", "program": "dft", "known_error": "In our r²SCAN tests, work functions were 0.2 eV too low on average and up to 0.7 (37 faces of 16 crystals), and five elements' mean surface energies within 21% of measurement; compounds' are untested."}, "notes": ["The surface stress is rough: in our test on one face of a metal, it went from 0.8 to 1.9 N/m with the mesh and the thickness.", "Layers, chains or molecules can stay where the learned potential left them, with forces under the limit, so the outer atoms' moves are unsure.", "The cut breaks no bond between nearest neighbours.", "The slab is bare and stoichiometric. A learned potential (PET-OMat) chose its cut and starting positions, from which r²SCAN+rVV10 relaxed it. A reconstruction may have been missed, and no other thickness was tried.", "The values leave out spin–orbit coupling."], "structure": {"cell": {"a": 3.459, "b": 11.832, "c": 6.506, "beta": 105.35}, "sites": [["Ta", "2e", 0.2309, 0.25, 0.0852], ["S", "2e", 0.5837, 0.25, 0.8077], ["S", "4f", 0.147, 0.0499, 0.9227], ["S", "4f", 0.1451, 0.6628, 0.6651]], "relaxed_in": "r²SCAN+rVV10", "starting_structure": "a calculated one from the Alexandria database", "slab": {"atoms": 24, "thickness_A": 12.5, "surface_cell": {"a": 3.46, "b": 11.83, "gamma": 90.0}}}, "values": {"surface_energy_J_per_m2": 0.15, "cleavage_energy_meV_per_A2": 19.0, "work_function_eV": 4.94, "tensile_surface_stress_averaged_over_directions_N_per_m": 0.0, "outer_atoms_move_out_from_slab_middle_A": {"S": 0.01}}, "ground_state": {"method": "r²SCAN+rVV10", "program": "dft", "energy_above_hull_meV_per_atom": 101, "magnetic_order": "none"}, "run_times": {"this_property": ["The learned potential PET-OMat, first guess at the structure, which DFT may not use (12 atoms): 12 s on 4 vCPUs (AMD EPYC).", "The learned potential PET-OMat, screening and relaxations of candidate slabs, 3 runs (at most 112 atoms): from 82 s (1 face) to 4.6 min (15 faces) on 16 vCPUs, summing to 7.9 min.", "r²SCAN+rVV10 relaxation in a fixed cell (24 atoms, 44 k-points, cell with vacuum, 6 steps): 3 s on one H100 GPU.", "r²SCAN+rVV10 single point (24 atoms, 80 k-points, cell with vacuum): 3 s on one H100 GPU.", "r²SCAN+rVV10 single point, 3 runs (12 atoms): from 16 s (768 k-points) to 45 s (880 k-points) on 16 vCPUs (AMD EPYC), summing to 94 s.", "r²SCAN+rVV10 relaxation in a fixed cell, 2 runs (cell with vacuum): 46 s (24 atoms, 33 k-points, 8 steps) and 2.1 min (48 atoms, 22 k-points, 7 steps) on 16 vCPUs (Intel Xeon).", "r²SCAN+rVV10 single point, 2 runs (cell with vacuum): 33 s (24 atoms, 64 k-points) and 2.0 min (48 atoms, 48 k-points) on 16 vCPUs (Intel Xeon).", "Together these used 4.0 vCPU-hours and 7 s of an H100.", "These runs were for 3 cuts of its faces together."]}}